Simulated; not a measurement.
{"formula": "La3Co2Sn3", "space_group": "C2/m", "property": "orbital make-up of the electronic states", "method": {"name": "r²SCAN, with Löwdin's projections of the states", "program": "our DFT code", "known_error": "In our tests on 61 crystals, our DFT code and VASP agreed within 0.05 eV on a centre and 1 point on a share nine times in ten, but another choice of orbitals often changes a share by 10 to 60% of itself, and typically moves a centre by 0.1 eV, or by 0.3 for an early metal's d and 0.7 for a metal's p."}, "notes": ["Our DFT code projects the states on free atoms' orbitals, made orthogonal by Löwdin's method, and our own script averages over energy, so counts and shares are approximate.", "A shell's centre is the mean energy of the middle 80% of its filled states, over all its element's atoms, and its marks are the means around their 10% and 90% points. Its count includes its share of the bonds, so a formally empty shell has one too.", "Energies are from the Fermi level, and states are counted down to −12 eV, or −17 for La 5d, Sn 5s and Sn 5p. A shell may have gaps between its marks, so its centre is a mean and needn't be a level. Weight in a distant band can pull a mark far out, and the centre too.", "Densities of states are of both spins, and are converged to about 5%, except beside narrow peaks and in dips. Those at the Fermi level are averaged over about 0.1 eV, so beside a steep edge they take in its tail.", "The rest of the states lies in shells that aren't named, such as most elements' outer s, or in no orbital, as between the atoms. Most metals' empty p shells aren't projected on, so their neighbours' counts and shares take in part of that weight.", "The d shell of La is wide enough to take in part of the neighbours' states, so its weight in the filled states and at the Fermi level can be too high.", "The f shell of La is empty in the free atom, so its count is mixed in from other states, and its weight in the filled states and at the Fermi level depends much on the projection.", "These states are calculated without spin–orbit coupling, which would split Sn 5p.", "The remaining notes are on the crystal's structure and ground state.", "r²SCAN puts the magnetic metals Cr, Fe and Co too low in energy beside many of their compounds, so one that has been made can seem unstable, most of all where that element is among its competing phases."], "caution": "The crystal's structure or ground state is in some doubt; see the notes after the results.", "structure": {"cell": {"a": 17.08, "b": 4.573, "c": 5.138, "beta": 98.53}, "sites": [["La", "2a", 0, 0, 0], ["La", "4i", 0.1685, 0, 0.578], ["Co", "4i", 0.2131, 0, 0.1], ["Sn", "2d", 0, 0.5, 0.5], ["Sn", "4i", 0.3548, 0, 0.9479]], "relaxed_in": "r²SCAN", "starting_structure": "a calculated one from the Alexandria database"}, "values": {"filled_shells": {"La 5d": {"electrons_per_atom": 2.2, "centre_eV": -2.41, "lower_mark_eV": -6.4, "upper_mark_eV": -0.6}, "La 4f": {"electrons_per_atom": 0.2, "centre_eV": -1.46, "lower_mark_eV": -3.4, "upper_mark_eV": -0.3}, "Co 3d": {"electrons_per_atom": 8.0, "centre_eV": -1.74, "lower_mark_eV": -2.9, "upper_mark_eV": -0.8}, "Sn 5s": {"electrons_per_atom": 1.4, "centre_eV": -7.62, "lower_mark_eV": -8.6, "upper_mark_eV": -4.5}, "Sn 5p": {"electrons_per_atom": 2.8, "centre_eV": -2.48, "lower_mark_eV": -4.4, "upper_mark_eV": -0.8}}, "states_at_the_fermi_level_per_eV_per_atom": 0.49, "mean_states_per_eV_per_atom_in_ranges_from_the_fermi_level": {"−1.5 to 0 eV": 0.92, "−0.3 to 0 eV": 0.4, "0 to 0.3 eV": 0.63, "0 to 1.5 eV": 0.85}, "shares_at_the_fermi_level_percent": {"La 5d": 37, "Co 3d": 28, "Sn 5p": 18, "La 4f": 5, "Sn 5s": 2, "the rest": 9}, "states_at_the_fermi_level_per_eV_per_atom_of_its_element": {"La 5d": 0.48, "La 4f": 0.065, "Co 3d": 0.56, "Sn 5s": 0.024, "Sn 5p": 0.24}}, "ground_state": {"method": "r²SCAN", "program": "our DFT code", "energy_above_hull_meV_per_atom": 160, "magnetic_order": "antiferromagnetic", "kind_of_order_is_decided_in_this_method": false}, "notes_on_the_results": {"notes": ["Within 1.5 eV of the Fermi level the density of states, per eV and atom and averaged over about 0.1 eV, is highest (1.56) at the lower end of that range. Within 1.5 eV of the Fermi level it is lowest (0.37) at −0.20 eV.", "The remaining notes are on the crystal's structure and ground state.", "The magnetic order is undecided, since the lowest states are too close to rank with confidence. DFT often gives a metal weak moments that the real one lacks, so this one's may not be real."]}, "run_times": {"this_property": ["Our DFT code, r²SCAN single point with density of states (16 atoms, 168 k-points, 728-point k-mesh for the density of states, spin-polarised): 3.8 min on 16 vCPUs (AMD EPYC)."]}}